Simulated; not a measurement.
{"formula": "Y6NiSn2", "space_group": "P-62m", "property": "orbital make-up of the electronic states", "method": {"name": "r²SCAN, with Löwdin's projections of the states", "program": "our DFT code", "known_error": "In our tests on 61 crystals, our DFT code and VASP agreed within 0.05 eV on a centre and 1 point on a share nine times in ten, but another choice of orbitals often changes a share by 10 to 60% of itself, and typically moves a centre by 0.1 eV, or by 0.3 for an early metal's d and 0.7 for a metal's p."}, "notes": ["Our DFT code projects the states on free atoms' orbitals, made orthogonal by Löwdin's method, and our own script averages over energy, so counts and shares are approximate.", "A shell's centre is the mean energy of the middle 80% of its filled states, over all its element's atoms, and its marks are the means around their 10% and 90% points. Its count includes its share of the bonds, so a formally empty shell has one too.", "Energies are from the Fermi level, and states are counted down to −12 eV, or −17 for Y 4d, Sn 5s and Sn 5p. A shell may have gaps between its marks, so its centre is a mean and needn't be a level. Weight in a distant band can pull a mark far out, and the centre too.", "Densities of states are of both spins, and are converged to about 5%, except beside narrow peaks and in dips. Those at the Fermi level are averaged over about 0.1 eV, so beside a steep edge they take in its tail.", "The rest of the states lies in shells that aren't named, such as most elements' outer s, or in no orbital, as between the atoms. Most metals' empty p shells aren't projected on, so their neighbours' counts and shares take in part of that weight.", "The d shell of Y is wide enough to take in part of the neighbours' states, so its weight in the filled states and at the Fermi level can be too high.", "These states are calculated without spin–orbit coupling, which would split Sn 5p.", "The remaining notes are on the crystal's structure and ground state.", "r²SCAN can give a metal moments that are too large, or that the real one lacks, and can choose the wrong order."], "structure": {"cell": {"a": 8.447, "c": 3.992}, "sites": [["Y", "3f", 0.4048, 0, 0], ["Y", "3g", 0.7606, 0, 0.5], ["Ni", "1a", 0, 0, 0], ["Sn", "2d", "1/3", "2/3", 0.5]], "relaxed_in": "r²SCAN", "starting_structure": "a calculated one from the Alexandria database"}, "values": {"filled_shells": {"Y 4d": {"electrons_per_atom": 2.0, "centre_eV": -1.43, "lower_mark_eV": -4.0, "upper_mark_eV": -0.3}, "Ni 3d": {"electrons_per_atom": 8.8, "centre_eV": -1.83, "lower_mark_eV": -2.2, "upper_mark_eV": -1.3}, "Sn 5s": {"electrons_per_atom": 1.4, "centre_eV": -7.41, "lower_mark_eV": -8.0, "upper_mark_eV": -5.5}, "Sn 5p": {"electrons_per_atom": 3.2, "centre_eV": -2.06, "lower_mark_eV": -3.4, "upper_mark_eV": -0.6}}, "states_at_the_fermi_level_per_eV_per_atom": 0.62, "mean_states_per_eV_per_atom_in_ranges_from_the_fermi_level": {"−1.5 to 0 eV": 0.77, "−0.3 to 0 eV": 0.75, "0 to 0.3 eV": 0.58, "0 to 1.5 eV": 0.85}, "shares_at_the_fermi_level_percent": {"Y 4d": 73, "Sn 5p": 13, "Ni 3d": 5, "the rest": 10}, "states_at_the_fermi_level_per_eV_per_atom_of_its_element": {"Y 4d": 0.68, "Ni 3d": 0.28, "Sn 5s": 0.009, "Sn 5p": 0.35}}, "ground_state": {"method": "r²SCAN", "program": "our DFT code", "energy_above_hull_meV_per_atom": 41, "magnetic_order": "ferromagnetic"}, "notes_on_the_results": {"notes": ["Within 1.5 eV of the Fermi level the density of states, per eV and atom and averaged over about 0.1 eV, is highest (1.25) at +0.90 eV. It stays above half of that from +0.33 to +1.38 eV. Within 1.5 eV of the Fermi level it is lowest (0.31) at −1.25 eV."]}, "run_times": {"this_property": ["Our DFT code, r²SCAN single point with density of states (9 atoms, 225 k-points, 1,377-point k-mesh for the density of states, spin-polarised): 66 s on 16 vCPUs (AMD EPYC)."]}}